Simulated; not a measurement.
{"title": "First ligand exchange, on β-Si₃N₄(0001) with 6.0 NH₂ and 6.0 NH per nm²: AlEt₃ monomer binds at N–H and loses Et as C₂H₆", "sort": "first ligand exchange", "process": "Steps of this sort occur in a precursor's half-cycle of atomic layer deposition. These molecules and this surface are one of many combinations that were calculated for comparison, and need not be a working process.", "equation": "N–H* + AlEt₃ → N–AlEt₂* + C₂H₆", "notation": "A star marks what is bound to the surface. Et is ethyl. AlEt₃ arrives as a monomer. Such compounds can form dimers or chains, and the energies leave out what it takes to part those.", "surface": "β-Si₃N₄(0001) with 6.0 NH₂ and 6.0 NH per nm²", "molecules": ["AlEt₃, triethylaluminium", "C₂H₆, ethane"], "series": [{"series": "on several surfaces: AlEt₃ monomer binds at X–H and loses Et as C₂H₆", "what_changes": "the surface", "here": "β-Si₃N₄(0001) with 6.0 NH₂ and 6.0 NH per nm²"}, {"series": "on β-Si₃N₄(0001) with 6.0 NH₂ and 6.0 NH per nm²: MEt₃ binds at N–H and loses Et as C₂H₆", "what_changes": "the central atom M", "here": "Al (monomer)"}, {"series": "on β-Si₃N₄(0001) with 6.0 NH₂ and 6.0 NH per nm²: AlL₃ binds at N–H and loses L as HL", "what_changes": "the ligand L", "here": "Et (monomer)"}], "method": {"slab": "The slab was cut from the bulk crystal, with five atomic planes. Its lowest layers are held at the bulk's places, and their cut bonds are capped with H. Its top was annealed with the learned potential PET-MAD-S 1.6, and r²SCAN+rVV10 then chose among several forms. The cell has r²SCAN+rVV10's own lattice constants. The crystal's own narrow channels run straight through the slab, to its held back. For this record DFT relaxed all but the 60 held atoms of the slab's 159 (Si₄₅N₆₉H₄₅), in a periodic cell of 13.16 by 13.16 Å at 120° (1.50 nm²) that is 25 Å high.", "dft": "Plane-wave PAW DFT in our DFT code, with a cutoff of 510 eV (around which the plane waves fade out), the Γ point alone, Gaussian smearing of 0.01 eV and a dipole correction. Each gas is one molecule in a box, at the same cutoff. Structures were converged on r²SCAN+rVV10's own forces, to 0.03 eV/Å unless a doubt says otherwise, by our optimiser, in which a learned potential only chooses the next point. Each energy is then a single point with a search for lower electronic states, magnetic ones included. The values in HSE06-D3(BJ), rev-vdW-DF2, RPBE and ωB97M-V are such single points on r²SCAN+rVV10's structures, and not those methods' own minima or saddles. RPBE has no dispersion term, so can put a state that dispersion binds, as it does a large adsorbed molecule, far too high.", "search": "Paths were searched with the potential PET-MAD (PET-MAD-S 1.6, learned from r²SCAN without spin), with D3(BJ) added. From 18 choices of reacting atoms it relaxed 224 poses with the bonds half made, tried to climb from 32 of them to saddles, and drove the bonds from 20 other starts, and found 48 paths, repeats included. The choices were of these sorts: at an NH₂ bonded to one Si, with that group's own hydrogen; at an NH bonded to two Si, with that group's own hydrogen; at an NH₂ bonded to one Si, with the proton of a neighbour, an NH bonded to two Si; at an NH bonded to two Si, with the proton of a neighbour, an NH₂ bonded to one Si; at an NH bonded to two Si, with that group's own hydrogen, from a start that also touches an NH₂ bonded to one Si; at an NH₂ bonded to one Si, with that group's own hydrogen, from a start that also touches an NH bonded to two Si; at an NH₂ bonded to one Si, with that group's own hydrogen, from a start that also touches an NH₂ bonded to one Si. A second learned potential made 192 further searches for saddles and relaxed 200 poses of the adsorbed gas. 8 of the lowest paths were then tried in DFT. The record gives one that runs downhill from the gas if there is one, and otherwise the lowest, preferring those without side reactions. Each saddle has a negative curvature in DFT, and was followed down on both sides. A lower path, or another reaction altogether, may exist. Any barrier between the gas and the path's start wasn't searched for in DFT.", "clusters": "A value “on a cluster” is the slab's in ωB97M-V, plus the named method's less ωB97M-V's on C6H20AlNSi, which is cut from each structure around the reacting atoms, with H on its 3 cut bonds. A gas is its own cluster. Those runs are our DFT code's, all-electron and scalar-relativistic, with the functionals in x2c-TZVPPall with added diffuse functions, and with no counterpoise correction. CCSD(T) is on restricted Hartree–Fock orbitals, with a frozen core and frozen natural orbitals, in x2c-TZVPPall, and MP2 adds the step to x2c-QZVPPall with diffuse functions, without extrapolating. Whatever the cluster leaves out, such as most of a molecule's binding by dispersion, stays the hybrid's. As a test of the cut, the change from r²SCAN+rVV10 to ωB97M-V in the barrier differs by 0.01 eV between cluster and slab, or 1% of that value.", "zero_point_terms": "They are harmonic, from the vibrations of 18 atoms at and around the reacting bonds, with all the others held. Each is for r²SCAN+rVV10's own states, and needn't suit a method whose value is between others. None is given for a value whose free molecule isn't wholly among those atoms.", "warnings": "The optimiser's points go through the program's interface for dynamics, which can warn of a trajectory's energy whenever the search jumps to an unrelated structure. A real change of electronic state at a given structure shows against its single point, and is then listed as a doubt."}, "known_errors": ["This sort of step missed our check against measurements. Against 4 measured apparent activation energies, of silanes with silica's OH and of water with Al–CH₃, with zero-point terms added, r²SCAN+rVV10 was off by 0.27 eV on average (31% of their mean size), and too low in 2. On the same structures the error was 0.26 eV (30%) in HSE06-D3(BJ), 0.28 eV (33%) in rev-vdW-DF2, 0.48 eV (56%) in RPBE. Of 5 differences over 0.3 eV between those cases, r²SCAN+rVV10 had the right sign in 3, and was off by 0.45 eV (55%) on average. One reference was measured in supercritical CO₂, and one is our slope through two measured rates. No barrier of a metal precursor, or on a nitride, was checked. As a rough test of energies, one molecule's ligand exchanges in r²SCAN+rVV10 released this share of a whole cycle's measured heat, which includes the film's condensation: 72% for Al₂O₃.", "In 97 random steps of this kind, searched with one potential, a second search with twice the tries found a path more than 0.1 eV lower, or one with no barrier, in 16, where barriers averaged 0.9 eV. Three slower ones hadn't ended, and neither search can find a mechanism that wasn't among its routes.", "On our structures, mostly of non-metals, VASP's single points repeated 133 of r²SCAN+rVV10's barriers to 0.008 eV on average (1% of their mean size), and 159 reaction energies to 0.012 eV (1%). A finer k-mesh moved such values by under 0.01 eV on average (under 1%), and by 0.17 eV at most.", "Energies are electronic ones, extrapolated to no smearing, with no zero-point, thermal or entropy terms and no spin–orbit coupling. They hold for this slab and coverage, and the slab's size wasn't varied for this case."], "reacting_bonds": {"site_and_mechanism": "at an NH₂ bonded to one Si, with that group's own hydrogen", "bonds_to_form": ["H137–C169", "Al160–N134"], "bonds_to_break": ["N134–H137", "Al160–C169"]}, "outcome": "One saddle was found on the path.", "values": [{"quantity": "barrier", "definition": "The energy of the saddle less that of the adsorbed complex. The path itself starts 0.06 eV above the latter, and no barrier between those two was calculated.", "eV": {"r²SCAN+rVV10": 1.15, "CCSD(T) on a cluster": 1.36, "HSE06-D3(BJ)": 1.2, "rev-vdW-DF2": 1.1, "RPBE": 1.2, "ωB97M-V": 1.34}, "agreement": "The slab's 4 methods with dispersion span 0.24 eV, or 21% of r²SCAN+rVV10's value.", "zero_point_term_to_add_eV": {"r²SCAN+rVV10": -0.12}}, {"quantity": "saddle's energy from the gas", "definition": "The energy of the saddle less that of the reactants apart. It's negative where the saddle lies below the gas's level.", "eV": {"r²SCAN+rVV10": -0.48, "CCSD(T) on a cluster": -0.32, "HSE06-D3(BJ)": -0.52, "rev-vdW-DF2": -0.32, "RPBE": 0.95, "ωB97M-V": -0.29}, "agreement": "The slab's 4 methods with dispersion agree on the sign, and span 0.23 eV, or 48% of r²SCAN+rVV10's value. RPBE, without dispersion, has the opposite sign to r²SCAN+rVV10."}, {"quantity": "reverse barrier", "definition": "The energy of the saddle less that of the path's end.", "eV": {"r²SCAN+rVV10": 1.22, "CCSD(T) on a cluster": 1.44, "HSE06-D3(BJ)": 1.26, "rev-vdW-DF2": 1.24, "RPBE": 1.46, "ωB97M-V": 1.43}, "agreement": "The slab's 4 methods with dispersion span 0.21 eV, or 17% of r²SCAN+rVV10's value.", "zero_point_term_to_add_eV": {"r²SCAN+rVV10": -0.12}}, {"quantity": "adsorption energy", "definition": "The energy of the adsorbed complex less that of the reactants apart. It's negative where the gas binds, before it reacts. Only places near the reacting sites were searched.", "eV": {"r²SCAN+rVV10": -1.63, "CCSD(T) on a cluster": -1.67, "HSE06-D3(BJ)": -1.72, "rev-vdW-DF2": -1.42, "RPBE": -0.24, "ωB97M-V": -1.63}, "agreement": "The slab's 4 methods with dispersion agree on the sign, and span 0.30 eV, or 18% of r²SCAN+rVV10's value. RPBE, without dispersion, has the same sign as r²SCAN+rVV10."}, {"quantity": "reaction energy", "definition": "The energy of the products apart less that of the reactants apart. It's negative where the step releases energy. The surface after was relaxed from this path's end, and may not be in its lowest form.", "eV": {"r²SCAN+rVV10": -1.38, "CCSD(T) on a cluster": -1.43, "HSE06-D3(BJ)": -1.47, "rev-vdW-DF2": -1.32, "RPBE": -0.78, "ωB97M-V": -1.37}, "agreement": "The slab's 4 methods with dispersion agree on the sign, and span 0.15 eV, or 11% of r²SCAN+rVV10's value. RPBE, without dispersion, has the same sign as r²SCAN+rVV10."}, {"quantity": "reaction energy to the lowest product found", "definition": "The same equation's energy, to the lowest product of a separate search over sites and conformers, which a learned potential proposed and DFT relaxed. No path to that product was calculated. This case's series take this value. Its route or site, before it relaxed: at an NH bonded to two Si, with that group's own hydrogen, from a start that also touches an NH₂ bonded to one Si. In it N101 is bonded to Si65, Si89 and Al160; N134 is bonded to H140, H137, Si86 and Al160; Al160 is bonded to N101, C169, C176, N153 and N134. It's the lower of the two in r²SCAN+rVV10, but in RPBE the product of the plain reaction energy lies lower.", "eV": {"r²SCAN+rVV10": -2.06, "HSE06-D3(BJ)": -2.13, "rev-vdW-DF2": -1.81, "RPBE": -0.61, "ωB97M-V": -2.1}, "agreement": "The slab's 4 methods with dispersion agree on the sign, and span 0.32 eV, or 16% of r²SCAN+rVV10's value. RPBE, without dispersion, has the same sign as r²SCAN+rVV10."}, {"quantity": "reaction energy before anything leaves", "definition": "The energy of the path's end less that of the reactants apart.", "eV": {"r²SCAN+rVV10": -1.7, "CCSD(T) on a cluster": -1.75, "HSE06-D3(BJ)": -1.78, "rev-vdW-DF2": -1.56, "RPBE": -0.51, "ωB97M-V": -1.72}, "agreement": "The slab's 4 methods with dispersion agree on the sign, and span 0.22 eV, or 13% of r²SCAN+rVV10's value. RPBE, without dispersion, has the same sign as r²SCAN+rVV10."}, {"quantity": "desorption energy of what leaves", "definition": "The energy of the products apart less that of the path's end. It includes the surface's relaxation afterwards, and no barrier to it was searched for.", "eV": {"r²SCAN+rVV10": 0.32, "CCSD(T) on a cluster": 0.32, "HSE06-D3(BJ)": 0.32, "rev-vdW-DF2": 0.25, "RPBE": -0.28, "ωB97M-V": 0.35}, "agreement": "The slab's 4 methods with dispersion agree on the sign, and span 0.10 eV, or 31% of r²SCAN+rVV10's value. RPBE, without dispersion, has the opposite sign to r²SCAN+rVV10.", "zero_point_term_to_add_eV": {"r²SCAN+rVV10": -0.04}}], "rate_constants": {"about": "log₁₀ of rates in s⁻¹ over one saddle at one site, by harmonic transition-state theory. Each takes its method's energies, and r²SCAN+rVV10's quantum vibrations of the atoms that the zero-point terms cover, with those under 50 cm⁻¹ raised to that. The spread is that of the methods with dispersion. It isn't the whole error, since tunnelling, other paths, anharmonic motion and the other atoms' entropy are left out. None is given where a barrier is too low for the theory, or from a molecule that the method binds by under 3kT. They haven't been checked against measurements, and aren't rates of growth or etching.", "tables": [{"of": "From the adsorbed complex over the saddle. The molecule can desorb instead, so this doesn't rank gases by how readily they react.", "rates": [{"celsius": 100, "log10_per_second": {"r²SCAN+rVV10": -1.5, "CCSD(T) on a cluster": -4.4, "HSE06-D3(BJ)": -2.2, "rev-vdW-DF2": -0.9, "RPBE": -2.2, "ωB97M-V": -4.1}, "spread_in_decades": 3.5}, {"celsius": 200, "log10_per_second": {"r²SCAN+rVV10": 1.5, "CCSD(T) on a cluster": -0.8, "HSE06-D3(BJ)": 0.9, "rev-vdW-DF2": 2.0, "RPBE": 1.0, "ωB97M-V": -0.6}, "spread_in_decades": 2.8}, {"celsius": 300, "log10_per_second": {"r²SCAN+rVV10": 3.4, "CCSD(T) on a cluster": 1.6, "HSE06-D3(BJ)": 3.0, "rev-vdW-DF2": 3.8, "RPBE": 3.0, "ωB97M-V": 1.7}, "spread_in_decades": 2.2}, {"celsius": 400, "log10_per_second": {"r²SCAN+rVV10": 4.8, "CCSD(T) on a cluster": 3.2, "HSE06-D3(BJ)": 4.4, "rev-vdW-DF2": 5.1, "RPBE": 4.4, "ωB97M-V": 3.3}, "spread_in_decades": 1.9}]}, {"of": "Backwards from the path's end over the saddle. The molecule can desorb instead, so this doesn't rank gases by how readily they react.", "rates": [{"celsius": 100, "log10_per_second": {"r²SCAN+rVV10": -3.2, "CCSD(T) on a cluster": -6.1, "HSE06-D3(BJ)": -3.7, "rev-vdW-DF2": -3.5, "RPBE": null, "ωB97M-V": -5.9}, "spread_in_decades": 2.9}, {"celsius": 200, "log10_per_second": {"r²SCAN+rVV10": -0.1, "CCSD(T) on a cluster": -2.3, "HSE06-D3(BJ)": -0.4, "rev-vdW-DF2": -0.3, "RPBE": null, "ωB97M-V": -2.2}, "spread_in_decades": 2.2}, {"celsius": 300, "log10_per_second": {"r²SCAN+rVV10": 2.0, "CCSD(T) on a cluster": 0.1, "HSE06-D3(BJ)": 1.7, "rev-vdW-DF2": 1.8, "RPBE": null, "ωB97M-V": 0.2}, "spread_in_decades": 1.9}, {"celsius": 400, "log10_per_second": {"r²SCAN+rVV10": 3.5, "CCSD(T) on a cluster": 1.9, "HSE06-D3(BJ)": 3.2, "rev-vdW-DF2": 3.3, "RPBE": null, "ωB97M-V": 1.9}, "spread_in_decades": 1.6}]}]}, "states": {"about": "All of these are r²SCAN+rVV10's, unless a key names another method. An atom's number is its place in the cell, and a bonded neighbour is any atom within about 1.3 times the sum of the covalent radii, which at a saddle can be a mere contact. Energies count from the surface before the step, with any arriving gas far away. An imaginary wavenumber is from DFT's curvature along a direction that the optimiser's model gave, so its size is a lower limit. Stiff vibrations are the harmonic ones above 1300 cm⁻¹, of the atoms around the reacting bonds alone. A slab's gap and edges are those of the whole thin slab at its k-points, surface states and underside included, so they aren't the material's own. Where a molecule has no bound empty level, its LUMO is a state of its box. The dipole is the whole cell's, and is positive where its positive end is on top.", "in_order": [{"state": "the surface before the step", "is": "a minimum", "lengths_Å": {"N134–H137": 1.01}, "stiff_vibrations_per_cm": [1536, 3525, 3624], "bonded_neighbours_Å": {"N134": "H140 1.01, H137 1.01, Si86 1.73", "H137": "N134 1.01"}, "bader_charges_e": {"N134": -1.57, "H137": 0.36}, "gap_eV": {"r²SCAN+rVV10": 3.73, "HSE06-D3(BJ)": 4.21}, "band_edges_from_the_vacuum_eV": {"r²SCAN+rVV10": {"highest_filled": -4.25, "lowest_empty": -0.52}, "HSE06-D3(BJ)": {"highest_filled": -4.84, "lowest_empty": -0.63}}, "dipole_e_Å": 0.76}, {"state": "the arriving gas", "is": "a molecule of AlC₆H₁₅", "lengths_Å": {"Al160–C169": 1.96}, "bonded_neighbours_Å": {"Al160": "C176 1.96, C162 1.96, C169 1.96", "C169": "H174 1.10, H173 1.10, C168 1.53, Al160 1.96"}, "bader_charges_e": {"Al160": 2.32, "C169": -0.7}, "homo_lumo_gap_eV": {"r²SCAN+rVV10": 5.07, "HSE06-D3(BJ)": 5.74}}, {"state": "the adsorbed complex", "is": "a minimum off the path, the lowest that was found with the gas whole, which may lie at another site", "energy_eV": -1.63, "lengths_Å": {"Al160–C169": 1.99, "Al160–N134": 2.03, "Al160–H137": 2.41}, "bonded_neighbours_Å": {"N134": "H137 1.02, H140 1.03, Si86 1.78, Al160 2.03", "H137": "N134 1.02", "Al160": "C176 1.99, C169 1.99, C162 2.00, N134 2.03", "C169": "H173 1.10, H174 1.10, C168 1.54, Al160 1.99"}, "bader_charges_e": {"N134": -1.68, "H137": 0.38, "Al160": 2.4, "C169": -0.61, "sum over the atoms from the gas": -0.02}, "gap_eV": {"r²SCAN+rVV10": 4.16, "HSE06-D3(BJ)": 4.75}, "dipole_e_Å": -0.12}, {"state": "the path's start", "is": "a minimum", "energy_eV": -1.57, "lengths_Å": {"H137–C169": 2.7, "Al160–N134": 2.04, "N134–H137": 1.02, "Al160–C169": 2.0}}, {"state": "the saddle", "is": "a saddle", "energy_eV": -0.48, "lengths_Å": {"H137–C169": 1.45, "Al160–N134": 1.92, "N134–H137": 1.34, "Al160–C169": 2.17}, "angles_deg": {"N134–H137–C169": 160, "Al160–C169–H137": 54, "H137–N134–Al160": 62, "C169–Al160–N134": 84}, "imaginary_wavenumber_per_cm": 1387, "bonded_neighbours_Å": {"N134": "H140 1.03, H137 1.34, Si86 1.74, Al160 1.92", "H137": "N134 1.34, Al160 1.76", "Al160": "H137 1.76, N134 1.92, C162 1.97, C176 1.97, C169 2.17", "C169": "H174 1.10, H173 1.10, C168 1.53, Al160 2.17"}, "bader_charges_e": {"N134": -1.89, "H137": 0.33, "Al160": 2.41, "C169": -0.52}, "gap_eV": {"r²SCAN+rVV10": 3.97, "HSE06-D3(BJ)": 4.48}, "dipole_e_Å": 0.39}, {"state": "the path's end", "is": "a minimum", "energy_eV": -1.7, "lengths_Å": {"H137–C169": 1.1, "Al160–N134": 1.79, "N134–H137": 2.82, "Al160–C169": 3.06}, "bonded_neighbours_Å": {"N134": "H140 1.03, Si86 1.72, Al160 1.79", "H137": "C169 1.10", "Al160": "N134 1.79, C176 1.97, C162 1.97", "C169": "H174 1.09, H173 1.09, H137 1.10, C168 1.52"}, "bader_charges_e": {"N134": -2.05, "H137": -0.04, "Al160": 2.38, "C169": 0.02}, "gap_eV": {"r²SCAN+rVV10": 3.8, "HSE06-D3(BJ)": 4.28}, "dipole_e_Å": 0.61}, {"state": "the surface after the step", "is": "a minimum", "lengths_Å": {"Al160–N134": 1.78}, "stiff_vibrations_per_cm": [1436, 1445, 2975, 2999, 3016, 3035, 3263], "bonded_neighbours_Å": {"N134": "H140 1.03, Si86 1.72, Al160 1.78", "Al160": "N134 1.78, C176 1.96, C162 1.97"}, "bader_charges_e": {"N134": -2.06, "Al160": 2.37}, "gap_eV": {"r²SCAN+rVV10": 3.65, "HSE06-D3(BJ)": 4.21}, "band_edges_from_the_vacuum_eV": {"r²SCAN+rVV10": {"highest_filled": -4.44, "lowest_empty": -0.79}, "HSE06-D3(BJ)": {"highest_filled": -5.03, "lowest_empty": -0.81}}, "dipole_e_Å": 0.6}, {"state": "the leaving gas", "is": "a molecule of C₂H₆", "lengths_Å": {"H137–C169": 1.09}, "bonded_neighbours_Å": {"H137": "C169 1.09", "C169": "H173 1.09, H137 1.09, H174 1.09, C168 1.52"}, "bader_charges_e": {"H137": -0.02, "C169": 0.06}, "homo_lumo_gap_eV": {"r²SCAN+rVV10": 8.36, "HSE06-D3(BJ)": 8.75}}]}, "structures": {"about": "Positions in Å of the reacting groups and the atoms that hold them, with the vacuum along +z. The slab is periodic in its plane, so two bonded atoms may be printed a cell apart. The minima and saddles are r²SCAN+rVV10's.", "the path's start": "Si86 1.54 9.84 13.00; N134 2.02 8.89 14.43; H137 3.03 8.78 14.34; H140 1.68 7.93 14.24; Al160 1.95 9.09 16.46; C161 1.56 11.90 17.37; C162 0.80 10.60 17.06; H163 0.91 12.72 17.70; H164 2.30 11.75 18.16; H165 2.12 12.28 16.50; H166 -0.04 10.79 16.38; H167 0.31 10.26 17.99; C168 4.64 7.94 16.80; C169 3.90 9.28 16.85; H170 4.58 7.47 15.81; H171 5.70 8.01 17.06; H172 4.20 7.22 17.50; H173 4.03 9.73 17.84; H174 4.39 10.00 16.16; C175 -0.25 7.14 17.05; C176 1.27 7.30 17.03; H177 -0.72 7.86 17.73; H178 -0.69 7.32 16.06; H179 -0.59 6.14 17.37; H180 1.73 6.52 16.41; H181 1.66 7.10 18.04", "the saddle": "Si86 1.51 9.81 13.05; N134 1.91 8.90 14.48; H137 2.95 9.09 15.29; H140 1.86 7.91 14.21; Al160 1.55 9.02 16.36; C161 1.57 11.82 17.39; C162 0.67 10.61 17.11; H163 1.02 12.70 17.74; H164 2.31 11.60 18.16; H165 2.14 12.13 16.51; H166 -0.16 10.91 16.46; H167 0.19 10.31 18.05; C168 4.46 7.85 16.63; C169 3.71 9.18 16.52; H170 4.65 7.43 15.64; H171 5.44 7.96 17.12; H172 3.89 7.12 17.19; H173 3.48 9.56 17.53; H174 4.35 9.97 16.11; C175 -0.42 7.02 17.28; C176 1.09 7.27 17.15; H177 -0.89 7.78 17.91; H178 -0.92 7.07 16.31; H179 -0.66 6.05 17.72; H180 1.55 6.46 16.56; H181 1.55 7.20 18.14", "the path's end": "Si86 1.52 9.81 13.05; N134 1.95 8.91 14.45; H137 4.24 9.06 16.10; H140 1.89 7.92 14.18; Al160 1.72 9.00 16.22; C161 2.27 11.83 17.24; C162 1.33 10.61 17.27; H163 1.94 12.62 17.92; H164 3.29 11.56 17.53; H165 2.32 12.27 16.25; H166 0.31 10.93 17.00; H167 1.23 10.26 18.31; C168 5.11 7.39 17.18; C169 4.65 8.84 17.09; H170 5.83 7.17 16.39; H171 5.57 7.18 18.15; H172 4.27 6.71 17.05; H173 3.90 9.07 17.86; H174 5.48 9.54 17.24; C175 -0.04 7.03 17.40; C176 1.45 7.27 17.11; H177 -0.44 7.80 18.07; H178 -0.64 7.07 16.49; H179 -0.24 6.07 17.87; H180 1.84 6.46 16.48; H181 2.01 7.21 18.05"}, "run_times": ["search for the step's paths with the learned potential PET-MAD and D3(BJ) (181 atoms): 5,368 s on 16 vCPUs (Intel Xeon).", "first guesses at the step's saddles with the learned potential PET-MAD and D3(BJ) (181 atoms): 460 s on 16 vCPUs (Intel Xeon).", "searches for saddles and their ends with a learned potential, and not DFT, 3 runs (181 atoms): 38 to 552 s each on one shared H100.", "turning groups about their bonds, with no energies: 3 s on 4 vCPUs (Intel Xeon).", "relaxations with a learned potential, and not DFT, 2 runs (173 to 181 atoms): 67 to 70 s each on one shared H100.", "checks of the proposed structures with the learned potential PET-MAD and D3(BJ), 2 runs (181 atoms): 45 to 512 s each on 8 vCPUs (AMD EPYC).", "r²SCAN+rVV10 relaxation in our DFT code, with the learned potential PET-MAD choosing the steps, 10 runs (159 to 181 atoms): 33 to 127 s each on 16 vCPUs (AMD EPYC, Intel Xeon).", "r²SCAN+rVV10 single point in our DFT code, with a search for lower electronic states, 13 runs (159 to 181 atoms): 46 to 102 s each on 16 vCPUs (AMD EPYC, Intel Xeon).", "r²SCAN+rVV10 relaxation of a molecule in our DFT code, with the learned potential PET-MAD choosing the steps, 3 runs (8 to 22 atoms): 24 to 42 s each on 8 vCPUs (AMD EPYC).", "r²SCAN+rVV10 single point of a molecule in our DFT code, with a search for lower electronic states, 3 runs (8 to 22 atoms): 21 to 35 s each on 8 vCPUs (AMD EPYC).", "r²SCAN+rVV10 search for saddles and their ends in our DFT code, with the learned potential PET-MAD choosing the steps (181 atoms): 1,626 s on 16 vCPUs (AMD EPYC).", "search for the lowest product with the learned potential PET-MAD and D3(BJ) (181 atoms): 704 s on 16 vCPUs (Intel Xeon).", "rev-vdW-DF2 single point in our DFT code, with a search for lower electronic states, 2 runs (159 to 173 atoms): 39 to 53 s each on 16 vCPUs (AMD EPYC).", "RPBE single point in our DFT code, with a search for lower electronic states, 2 runs (159 to 173 atoms): 28 to 32 s each on 16 vCPUs (AMD EPYC, Intel Xeon).", "HSE06-D3(BJ) single point in our DFT code, with a search for lower electronic states (173 atoms): 18 s on one H100.", "ωB97M-V single point in our DFT code, with a search for lower electronic states, 2 runs (159 to 173 atoms): 22 to 23 s each on one H200.", "rev-vdW-DF2 single point of a molecule in our DFT code, with a search for lower electronic states, 2 runs (8 to 22 atoms): 18 to 41 s each on 8 vCPUs (AMD EPYC).", "RPBE single point of a molecule in our DFT code, with a search for lower electronic states, 2 runs (8 to 22 atoms): 12 to 23 s each on 8 vCPUs (AMD EPYC).", "HSE06-D3(BJ) single point of a molecule in our DFT code, with a search for lower electronic states (22 atoms): 15 s on one H200.", "ωB97M-V single point of a molecule in our DFT code, with a search for lower electronic states (22 atoms): 17 s on one H100.", "HSE06-D3(BJ) single point of a molecule in our DFT code, with a search for lower electronic states (8 atoms): 19 s on 8 vCPUs (AMD EPYC).", "ωB97M-V single point of a molecule in our DFT code, with a search for lower electronic states (8 atoms): 49 s on 8 vCPUs (AMD EPYC).", "HSE06-D3(BJ) single point in our DFT code, with a search for lower electronic states (159 atoms): 13 s on one H200.", "rev-vdW-DF2 single points on 4 structures in our DFT code, with a search for lower electronic states (181 atoms): 232 s on 16 vCPUs (AMD EPYC).", "RPBE single points on 4 structures in our DFT code, with a search for lower electronic states (181 atoms): 141 s on 16 vCPUs (Intel Xeon).", "HSE06-D3(BJ) single points on 4 structures in our DFT code, with a search for lower electronic states (181 atoms): 58 s on one H200.", "ωB97M-V single points on 4 structures in our DFT code, with a search for lower electronic states (181 atoms): 92 s on one H200.", "r²SCAN+rVV10 force constants by finite differences in our DFT code, 5 runs (159 to 181 atoms): 188 to 937 s each on 16 vCPUs (AMD EPYC).", "r²SCAN+rVV10 force constants by finite differences in our DFT code, 2 runs (8 to 22 atoms): 146 to 764 s each on 8 vCPUs (AMD EPYC).", "single points of a molecule or a capped cluster in HSE06-D3(BJ), ωB97M-V, r²SCAN+rVV10, in a triple-zeta basis, in our DFT code, 7 runs (7 to 29 atoms): 5 to 25 s each on 8 vCPUs (AMD EPYC).", "CCSD(T) of a molecule or a capped cluster in a triple-zeta basis, with MP2 in a quadruple-zeta one, in our DFT code, 2 runs (7 to 8 atoms): 8 to 12 s each on 8 vCPUs (AMD EPYC).", "CCSD(T) of a molecule or a capped cluster in a triple-zeta basis, with MP2 in a quadruple-zeta one, in our DFT code, 5 runs (21 to 29 atoms): 60 to 514 s each on 16 vCPUs (AMD EPYC, Intel Xeon)."]}